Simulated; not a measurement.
{"formula": "Ba3Al10TiO20", "space_group": "C2/m", "property": "lattice thermal conductivity", "of": {"temperature_K": 300}, "method": {"name": "the phonons' Boltzmann equation with three-phonon, four-phonon and isotope scattering, and wave-like tunnelling between branches, on forces from r²SCAN", "program": "The DFT code, phono3py 4.13 and FourPhonon 1.3, with our own scripts for the force constants", "known_error": "In our test of r²SCAN near 300 K on 44 crystals that are bonded in three dimensions, it lay typically 13% above single crystals' measured values and 50% above polycrystals', and one in ten was off by a factor of 2."}, "notes": ["The crystal is taken as perfectly ordered, and any mixing of its elements on one kind of site, as in a solid solution, would usually lower the conductivity, and greatly if their masses differ widely.", "The conductivity is a mean over directions, for the perfect lattice as it is at 0 K, whether or not that survives to this temperature.", "The force constants were fitted to the forces in 70 randomly displaced supercells, with Born charges found by perturbation theory with r²SCAN.", "The strongest bonds set the cubic forces' share, which says little of a loosely held atom.", "The carriers' medians are weighted by the heat that each mode carries, and that of the free path needn't be the product of the other two. These medians follow whichever modes still carry the heat, so more scattering can raise them.", "Branches are counted from the lowest at each wavevector.", "The phonons' mesh has 162 wavevectors, and a listed mode's share of the heat is that of all its equivalent wavevectors together. The modes nearest Γ also stand for the longer waves that the mesh misses, so their shares, and those of the lowest frequencies, depend on the mesh.", "Tunnelling between branches is in the conductivity, and is left out of the shares of the heat and of the medians.", "An element's sites are numbered in the order in which the structure lists them.", "Wavevectors q are in the reciprocal axes of the conventional cell.", "The remaining notes are on the crystal's structure and ground state.", "In a wide-gap oxide of Ti, V, Nb, Ta, Mo or W, the gap in r²SCAN is typically 0 to 15% below the measured edge of absorption, by our tests."], "values": {"conductivity_W_per_m_K": 4.3, "conductivity_by_axis_W_per_m_K": {"a": 4.5, "b": 3.4, "c": 4.9}, "principal_conductivities_W_per_m_K": [3.4, 4.5, 5.0], "isotopically_pure_conductivity_W_per_m_K": 4.3, "conductivity_in_100_nm_grains_W_per_m_K": 2.9, "conductivity_by_axis_within_one_100_nm_grain_W_per_m_K": {"a": 2.9, "b": 2.4, "c": 3.4}, "frequency_below_which_heat_is_carried_in_100_nm_grains_cm-1": {"50%": 91, "90%": 387}, "percent_of_heat_by_the_lowest_three_branches_in_100_nm_grains": 43, "lattice_thermal_diffusivity_mm2_per_s": 1.9, "isochoric_heat_capacity_MJ_per_m3_K": 2.31, "heat_carriers": {"median_free_path_nm": 60, "median_speed_km_per_s": 3.2, "median_lifetime_ps": 18, "percent_of_heat_capacity_that_carries_half_the_heat": 0.33}, "frequency_below_which_heat_is_carried_cm-1": {"50%": 53, "90%": 313}, "percent_of_heat_by_frequency_cm-1": {"0 to 50": 42, "50 to 100": 28, "100 to 150": 8, "150 to 200": 4, "200 to 250": 4, "250 to 300": 4, "300 to 350": 3, "350 to 400": 2, "400 to 450": 2, "over 450": 4}, "percent_of_heat_by_branch": {"1": 24, "2": 27, "3": 12, "4": 1, "5": 1, "6": 1, "7 to 102": 34}, "modes_that_carry_the_most_heat": [{"branch": 3, "at": "q = (1/3, 0, 0)", "equivalent_wavevectors": 2, "frequency_cm-1": 52, "speed_km_per_s": 6.4, "lifetime_ps": 29, "percent_of_heat": 6.1}, {"branch": 1, "at": "q = (0, 0, 1/9)", "equivalent_wavevectors": 2, "frequency_cm-1": 33, "speed_km_per_s": 4.1, "lifetime_ps": 66, "percent_of_heat": 5.8}, {"branch": 2, "at": "q = (1/3, 0, 0)", "equivalent_wavevectors": 2, "frequency_cm-1": 29, "speed_km_per_s": 3.9, "lifetime_ps": 66, "percent_of_heat": 5.0}, {"branch": 2, "at": "q = (0, 1/3, 0)", "equivalent_wavevectors": 2, "frequency_cm-1": 43, "speed_km_per_s": 4.0, "lifetime_ps": 32, "percent_of_heat": 4.0}, {"branch": 2, "at": "q = (0, 0, 1/9)", "equivalent_wavevectors": 2, "frequency_cm-1": 36, "speed_km_per_s": 4.2, "lifetime_ps": 41, "percent_of_heat": 3.9}, {"branch": 2, "at": "q = (1/3, 0, −1/9)", "equivalent_wavevectors": 2, "frequency_cm-1": 35, "speed_km_per_s": 3.7, "lifetime_ps": 43, "percent_of_heat": 3.2}, {"branch": 3, "at": "q = (0, 0, 1/9)", "equivalent_wavevectors": 2, "frequency_cm-1": 55, "speed_km_per_s": 5.7, "lifetime_ps": 19, "percent_of_heat": 3.2}, {"branch": 1, "at": "q = (1/3, 0, 0)", "equivalent_wavevectors": 2, "frequency_cm-1": 29, "speed_km_per_s": 3.8, "lifetime_ps": 42, "percent_of_heat": 3.2}], "heat_capacity_weighted_anharmonic_linewidth_percent_of_frequency": 1.7, "cubic_forces_at_classical_thermal_displacements_percent_of_harmonic": 14, "four_phonon_percent_of_heat_carrying_phonons_scattering": 7, "tunnelling_percent_of_conductivity": 15}, "structure": {"cell": {"a": 15.604, "b": 11.39, "c": 4.982, "beta": 107.88}, "sites": [["Ba", "2a", 0, 0, 0], ["Ba", "4i", 0.2785, 0, 0.2514], ["Al", "4h", 0, 0.3637, 0.5], ["Al", "8j", 0.1366, 0.2863, 0.1637], ["Al", "8j", 0.1466, 0.1396, 0.6589], ["Ti", "2b", 0, 0.5, 0], ["O", "4i", 0.1061, 0, 0.5339], ["O", "4i", 0.4372, 0, 0.6066], ["O", "8j", 0.071, 0.3769, 0.8875], ["O", "8j", 0.0849, 0.2552, 0.4328], ["O", "8j", 0.1387, 0.1509, 0.0015], ["O", "8j", 0.2392, 0.3563, 0.3111]], "relaxed_in": "r²SCAN", "starting_structure": "a calculated one from the Materials Project"}, "ground_state": {"method": "r²SCAN", "program": "dft", "energy_above_hull_meV_per_atom": 9, "magnetic_order": "none"}, "notes_on_the_results": {"notes": ["The direction of the lowest principal value lies along b.", "The conductivity would be 7% higher without four-phonon scattering, and unchanged in the relaxation-time approximation.", "Our own correction for the longest sound waves, which phono3py's mesh samples poorly, gives 17% of the conductivity.", "The grains' walls are taken to scatter every phonon. The conductivity in grains includes 0.64 W/(m K) of tunnelling, which was calculated again with the walls' scattering added to the modes' widths. The values by axis within one grain include tunnelling.", "Tunnelling isn't calculated again for the mean values without four-phonon scattering and with one isotope of each element, but is held at 0.63 W/(m K).", "By the fitted force constants, the lowest optical mode at Γ is 69 cm⁻¹, moving the atoms mostly along b, with 87% of its kinetic energy on Ba (67% on Ba1 and 20% on Ba2); and the lowest mode of the waves that double the cell, at the zone-boundary point q = (1, 0, 0), is 49 cm⁻¹, moving the atoms mostly along b, with 67% of its kinetic energy on Ba (36% on Ba2 and 31% on Ba1) and 22% on O. A mode can be low because its atoms are heavy, so these shares needn't show which atom is held most loosely.", "A separate calculation of its harmonic spectrum, by frozen waves, found no imaginary mode at its own wavevectors."]}, "run_times": {"this_property": ["Drawing of randomly displaced supercells: 4 s on 4 vCPUs (AMD EPYC).", "r²SCAN single point, 74 runs: from 7 s (102 atoms, 2 k-points) to 34 s (170 atoms, 6 k-points) on 16 vCPUs (AMD EPYC), summing to 21 min.", "r²SCAN DFPT permittivity and Born charges with their ground state (34 atoms, 24 k-points, further k-points of its own for the field's response): 23 s on 16 vCPUs (AMD EPYC).", "phono3py and FourPhonon, phonon Boltzmann transport with three-phonon scattering and randomly sampled four-phonon processes, after a fit of force constants to given forces (34 atoms, 162 three-phonon q-points): 14 min on 16 vCPUs (AMD EPYC).", "Together these used 9.3 vCPU-hours."]}}